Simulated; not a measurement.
{"formula": "Sc5Co4Ag", "space_group": "P4/mmm", "property": "magnetocrystalline anisotropy and orbital moments", "method": {"name": "r²SCAN with spin–orbit coupling, in the projected form, by second variation, summed by tetrahedra", "program": "dft", "known_error": "On 20 ferromagnetic metals in our tests, given their measured structures and orders, it had the measured easy direction for 16 and the anisotropy constant within a factor of two for 10, but another order can reverse its sign. r²SCAN has no unique form for spins that can tilt. On 60 random magnets with small cells, in the DFT code but with smearing, older PAW data and coarser k-meshes, the spin–orbit part in its multicollinear form, which we trust less, differed from the projected form's by a median of 21%, and had the other sign for 6. In the projected form, second variation came within 10% of self-consistent runs for 56 of the 58 of those that had both."}, "notes": ["The anisotropy is for 0 K, and includes the dipolar energy. We haven't tested the orbital moments against measurements.", "The remaining notes are on the crystal's structure and ground state.", "r²SCAN puts the magnetic metals Cr, Fe and Co too low in energy beside many of their compounds, so one that has been made can seem unstable, most of all where that element is among its competing phases.", "r²SCAN can give a metal moments that are too large, or that the real one lacks, and can choose the wrong order."], "values": {"anisotropy_constant_MJ_per_m3": 0.009, "anisotropy_energy_meV_per_magnetic_atom": 0.0023, "easy_axis": "c", "direction_is_clear_of_the_k_point_error": false, "orbital_moments_μB": {"spins along c": {"Sc1": -0.009, "Sc2": -0.009, "Sc3": -0.007, "Co1": 0.041, "Co2": 0.043}, "spins along a": {"Sc1": -0.01, "Sc2": -0.009, "Sc3": -0.004, "Co1": 0.041, "Co2": 0.045}}}, "structure": {"cell": {"a": 3.161, "c": 16.45}, "sites": [["Sc", "1a", 0, 0, 0], ["Sc", "2g", 0, 0, 0.1895], ["Sc", "2g", 0, 0, 0.3783], ["Co", "2h", 0.5, 0.5, 0.0956], ["Co", "2h", 0.5, 0.5, 0.2888], ["Ag", "1d", 0.5, 0.5, 0.5]], "relaxed_in": "r²SCAN", "starting_structure": "a calculated one from the Open Quantum Materials Database"}, "ground_state": {"method": "r²SCAN", "program": "dft", "energy_above_hull_meV_per_atom": 2, "magnetic_order": "antiferromagnetic"}, "notes_on_the_results": {"notes": ["In the calculated order, spins are parallel out to 6.32 Å, and opposed in all of the Co2–Co2 pairs at 6.95 Å and in none of the Co1–Co1 pairs at 7.06 Å. An element's sites are numbered as they come in the structure. The real crystal's pattern can be another.", "Spin–orbit coupling is added to the collinear state by second variation. In r²SCAN the spin moments within atomic spheres are Sc1 ±0.41, Sc2 ±0.37, Sc3 ±0.24, Co1 ±1.19, Co2 ±1.28 μB. The magnetic atoms are taken to be those of Co1 and Co2.", "The easy axis comes out as c. Spins at right angles to it, along a, cost 0.0023 meV per magnetic atom more, so K = 0.0090 MJ/m³, to within about 0.0198 from the k-points and how they are summed. K is too near its error, so which direction is easier isn't settled.", "In meV per magnetic atom, the energy along a less that along c is made of −0.0056 from spin–orbit coupling in second variation with smearing, +0.0102 from removing the smearing and −0.0022 from the dipolar fields between the atoms (without a sample's shape). Half the change in each element's spin–orbit energy is Sc −0.0018, Co −0.0085, Ag +0.0050. That splits what two elements cause together equally between them, and would add up to the first part if second order were exact. The shares leave out what removing the smearing adds, so they are at best a rough guide to which element causes the anisotropy.", "Orbital moments are means over a site's atoms, projected on orthogonalised (Löwdin) atomic orbitals, in second variation, and positive where parallel to the atom's spin.", "The dipolar part is summed over the spin density of the run without spin–orbit coupling. It leaves out each atom's field on itself, taking an atom to be all the points that lie nearest to it. With touching spheres as the atoms, it would be −0.0024 meV per magnetic atom, in place of −0.0022.", "In its projected form, r²SCAN sees the spin density only along the direction that is being tested, so a tilt of the spins away from that direction has no exchange field.", "The finest k-mesh has 1,296 points. The directions' energies are summed on it by tetrahedra, which have no smearing but converge more slowly with the k-mesh. The density, the spin and orbital moments and the elements' shares have a Gaussian smearing of 0.1 eV. The PAW data and the cutoff, of 561 eV, are the defaults of the DFT code."]}, "run_times": {"this_property": ["r²SCAN single point (20 atoms, 162 k-points, spin-polarised): 34 s on 8 vCPUs (AMD EPYC).", "NumPy and SciPy, dipolar sum over the spin density: 8 s on 8 vCPUs (AMD EPYC).", "r²SCAN single point with force-theorem magnetic anisotropy, continued from the converged state, 2 runs (20 atoms, 162 k-points, spin-polarised): 89 s and 4.8 min (1,296-point k-mesh for the non-self-consistent bands) on 8 vCPUs (AMD EPYC).", "Together these used 56 vCPU-minutes."]}}